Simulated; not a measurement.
{"formula": "PbMoO4", "space_group": "I4_1/a", "property": "each d shell's own U and V, and the gap and moments with them", "method": {"name": "linear response for U and V, starting from the crystal as relaxed in r²SCAN", "program": "dft", "settings": {"element": "Mo"}, "run_in": "PBEsol+U+V", "as_run": ["The DFT code calculated U and V by linear response in PBEsol, without spin and with no atom moved, and repeated that until they were self-consistent."], "by_quantity": ["band gap: PBEsol with its own U and V"], "in_general": "U, the repulsion within a d shell, and V, that with the ligands' p shells, come from their occupations' response to shifted levels, self-consistently in PBEsol, on the ground state's structure and magnetic order. A U belongs to its functional and orbitals, here the 2+ ions'. Gaps missed measured ones by 0.7 eV on average. A 3d oxide's valence top can be falsely O p, as in LiCoO₂. The DFT code calculates the states, their responses and each U and V. Our own scripts take means, gaps and orbitals' shares from its outputs, and the middle of any V that it gives only as a range.", "caveats": ["U and V are calculated, but the orbitals on which they act were chosen here partly for giving gaps nearer to some measured ones, perhaps including this crystal's."]}, "notes": ["The DFT code calculated U and V by linear response in PBEsol, without spin and with no atom moved, and repeated that until they were self-consistent."], "values": {"mean_U_by_linear_response_in_eV": 4.29, "mean_V_to_the_ligands_by_linear_response_in_eV": 1.29, "band_gap_by_PBEsol+U+V_in_eV": 3.2, "largest_moment_of_an_atom_by_PBEsol+U+V_in_μB": 0, "d_share_of_the_valence-band_top_by_PBEsol+U+V_in_%": 1}, "structure": {"origin_choice": 2, "cell": {"a": 5.455, "c": 12.067}, "sites": [["Pb", "4a", 0, 0.25, 0.125], ["Mo", "4b", 0, 0.25, 0.625], ["O", "16f", 0.1385, 0.0165, 0.7063]], "relaxed_in": "r²SCAN", "starting_structure": "a measured one from the Crystallography Open Database"}, "notes_on_the_results": {"notes": ["U: Mo 4.29 eV. V: Mo–O 1.29 eV at 1.78 Å.", "Raising the d levels of one Mo atom drives electrons out of its shell at 0.452 per eV with the potential held, and at 0.163 once the other electrons have responded. U is roughly the difference of those two rates' reciprocals.", "Occupations of the natural d orbitals, out of 1: Mo, 3.88 electrons, 0.40 × 3, 0.37 × 2 of each spin.", "Band gap: U and V give 3.20 eV, the same U alone gives 2.80 eV, and plain PBEsol gives 2.68 eV.", "Within 0.3 eV of the k-mesh's band edges, the valence band is 73% O p and 26% other orbitals, and the conduction band 48% Mo d, 18% O p and 34% other orbitals. Here d is counted on the 2+ ions' orbitals, and the other orbitals are all the rest, such as s bands and the other cations' empty shells."]}, "run_times": {"this_calculation": ["PBEsol+U+V self-consistent Hubbard parameters by DFPT with ground states and bands (12 atoms, 9 k-points, 9-point q-mesh): 3.0 min on 16 vCPUs (Intel Xeon)."]}}